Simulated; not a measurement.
{"formula": "Pt2FeAl", "space_group": "Pmmm", "property": "relaxed structure and formation energy", "method": {"name": "r²SCAN", "program": "our DFT code", "known_error": "On magnetic metals in our tests, it missed measured formation enthalpies by 0.08 eV per atom and volumes by 2% on average. Its competing phases and elements may have used any of our builds. Put on one zero, their energies agreed within 0.13 meV per atom in nine of ten, but about one magnetic run in fifty ended in another state."}, "notes": ["A learned potential took the relaxation's first steps, and DFT finished it. No distortion of lower symmetry was looked for, except any that an order of spins or orbitals brings, so the crystal may be unstable against one.", "The values with spin–orbit coupling rest on a further run, with no atom moved and the spins started along c. All the others leave it out. In our tests on six compounds, our DFT code and VASP differed by 0.01 eV per atom on average in the coupling's effect on the formation energy.", "The hull is built from a list of measured and predicted phases of these elements, in the same method. Most of those were relaxed by a learned potential and then loosely by DFT, which in a few left the potential's cell as it was.", "In our tests the cohesive energies of 22 transition metals missed by 0.4 eV per atom on average, and a compound carries its elements' errors in proportion.", "The states at the Fermi level are averaged over about 0.1 eV.", "The formation energy is relative to fcc Pt, ferromagnetic bcc Fe and fcc Al.", "r²SCAN puts the magnetic metals Cr, Fe and Co too low in energy beside many of their compounds, so one that has been made can seem unstable, most of all where that element is among its competing phases. In our tests, the formation energies of CoSb, Co₂P, Zr₂Co, HfCo₂, FeGe, FeSi and Cr₃Si lay about 0.1 to 0.2 eV per atom above measured ones, but those of Pt's alloys with Cr or Fe (CrPt₃, FePt, FePt₃ and Fe₃Pt) lay about as far below.", "r²SCAN can give a metal moments that are too large, or that the real one lacks, and can choose the wrong order."], "caution": "Some of these results are doubtful; see the notes after them.", "structure": {"cell": {"a": 2.787, "b": 3.613, "c": 5.609}, "sites": [["Pt", "2q", 0, 0, 0.2498], ["Fe", "1f", 0.5, 0.5, 0], ["Al", "1h", 0.5, 0.5, 0.5]], "relaxed_in": "r²SCAN", "before_relaxation": {"source": "a calculated one from the Alexandria database", "space_group": "Pmmm", "cell": {"a": 2.815, "b": 3.657, "c": 5.573}, "sites": [["Pt", "2q", 0, 0, 0.2488], ["Fe", "1f", 0.5, 0.5, 0], ["Al", "1h", 0.5, 0.5, 0.5]]}}, "values": {"formation_energy_eV_per_atom": -0.676, "energy_above_hull_meV_per_atom": 50, "cohesive_energy_eV_per_atom": 5.58, "band_gap_eV": 0.0, "states_at_fermi_level_per_eV_per_atom": 0.47, "unenhanced_sommerfeld_coefficient_mJ_per_K2_per_mol_of_atoms": 1.11, "density_g_per_cm3": 13.9, "volume_Å3_per_atom": 14.12, "magnetic_order": "antiferromagnetic", "kind_of_order_is_decided_in_this_method": false, "net_moment_μB_per_formula_unit": 0.0, "formation_energy_with_spin_orbit_eV_per_atom": -0.653, "band_gap_with_spin_orbit_eV": 0.0, "states_at_fermi_level_with_spin_orbit_per_eV_per_atom": 0.49, "dimensions_of_bonding": 3, "is_polar": false, "nearest_neighbours_Å": {"Pt–Al": 2.68, "Pt–Fe": 2.68}, "neighbours": {"Pt": "4 Fe at 2.68 Å, 4 Al at 2.68 Å and 4 Pt (2 at 2.79, 1 at 2.80 and 1 at 2.81 Å) [cuboctahedron]", "Fe": "8 Pt at 2.68 Å, 2 Fe at 2.79 Å and 2 Al at 2.80 Å [cuboctahedron]", "Al": "8 Pt at 2.68 Å, 2 Al at 2.79 Å and 2 Fe at 2.80 Å [cuboctahedron]"}, "lowest_mixture_of_other_formulas": [{"formula": "PtAl", "space_group": "P2_13", "share_of_atoms": 0.5, "formation_energy_eV_per_atom": -1.11, "structure_is_from": "the Materials Project"}, {"formula": "FePt", "space_group": "P4/mmm", "share_of_atoms": 0.5, "formation_energy_eV_per_atom": -0.341, "structure_is_from": "the Materials Project"}], "energy_above_that_mixture_meV_per_atom": 50}, "notes_on_the_results": {"notes": ["Another structure of this formula, one built by analogy with a form of Pt₂MnAl, in space group Fm-3m, lies 48 meV per atom above the crystal.", "The magnetic order is undecided, since the lowest states are too close to rank with confidence."]}, "run_times": {"relaxation_and_ground_state": ["The learned potential PET-OMat, first guess at the structure, which DFT may not use (4 atoms): 8 s on 4 vCPUs (Intel Xeon).", "Our DFT code, r²SCAN single point, 15 runs: from 7 s (4 atoms, 560 k-points, light settings) to 33 s (8 atoms, 320 k-points, spin-polarised, light settings) on 4 vCPUs (Intel Xeon), summing to 4.6 min.", "Our DFT code, r²SCAN single point, 6 runs (spin-polarised): from 5 s (16 atoms, 160 k-points, light settings) to 79 s (16 atoms, 1,152 k-points) on 16 vCPUs, summing to 2.4 min.", "Our DFT code, r²SCAN relaxation, 6 runs (spin-polarised): from 7 s (8 atoms, 384 k-points, 6 steps) to 42 s (16 atoms, 1,152 k-points, 5 steps) on 16 vCPUs, summing to 93 s.", "Our DFT code, r²SCAN single point with band energies (16 atoms, 1,152 k-points, bands at 210 k-points, spin-polarised): 2.7 min on 16 vCPUs (Intel Xeon).", "Our DFT code, r²SCAN single point with density of states (16 atoms, 90 k-points, 720-point k-mesh for the density of states, spin-polarised): 14 s on 16 vCPUs (AMD EPYC).", "Our DFT code, r²SCAN+SOC single point with density of states (16 atoms, 90 k-points, 720-point k-mesh for the density of states): 75 s on 16 vCPUs (Intel Xeon).", "Together these used 2.5 vCPU-hours."]}}